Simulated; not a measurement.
{"formula": "Sr2Pd6GaSn", "space_group": "C2/m", "property": "plasma frequency and Fermi velocity", "method": {"name": "r²SCAN", "program": "The DFT code and BoltzTraP2 26.3.1", "known_error": "In our tests on 28 metals, its plasma frequencies missed the measured ones by 13% in the median and were mostly too high, most of all in the magnets Fe and FeSn, at 1.7 and 2.6 times the measured."}, "notes": ["BoltzTraP2 interpolated the bands from 1963 irreducible k-points. The sums over the Fermi surface are at 300 K, without spin–orbit coupling. The plasma frequency is Drude's, unscreened. All electrons are taken to have one mean free path λ, which isn't calculated. Correlations that make electrons heavier are left out."], "values": {"plasma_frequency_eV": 3.45, "rms_fermi_velocity_1e5_m_per_s": 5.58, "resistivity_times_mean_free_path_1e-16_ohm_m2": 24.6, "lowest_plasma_frequency_eV": 3.02, "highest_plasma_frequency_eV": 3.86, "resistivity_times_mean_free_path_along_best_axis_1e-16_ohm_m2": 20.5, "resistivity_times_mean_free_path_along_worst_axis_1e-16_ohm_m2": 29.6}, "structure": {"cell": {"a": 12.252, "b": 5.607, "c": 8.577, "beta": 132.32}, "sites": [["Sr", "4i", 0.2531, 0, 0.7141], ["Pd", "4i", 0.2468, 0, 0.1009], ["Pd", "8j", 0.0131, 0.2463, 0.7691], ["Ga", "2a", 0, 0, 0], ["Sn", "2d", 0, 0.5, 0.5]], "relaxed_in": "r²SCAN", "starting_structure": "a calculated one from the Alexandria database"}, "ground_state": {"method": "r²SCAN", "program": "dft", "energy_above_hull_meV_per_atom": 79, "magnetic_order": "none"}, "notes_on_the_results": {"notes": ["The plasma frequency is 3.86 eV at 18° from c, 3.43 along b and 3.02 at 18° from the normal to the bc plane, with a root mean square of 3.45. On their own k-mesh, these sums have 0.32 states per eV and atom at the Fermi level.", "The resistivity times λ is 20.5 × 10⁻¹⁶ Ω m² at 17° from c, 25.4 along b and 29.6 at 17° from the normal to the bc plane, with a harmonic mean of 24.6."]}, "run_times": {"this_property": ["r²SCAN single point with band energies, 8 runs (10 atoms, 245 k-points): from 14 s (bands at 699 k-points) to 40 s (bands at 320 k-points) on 16 vCPUs, summing to 3.0 min.", "BoltzTraP2, band interpolation and Boltzmann transport, 4 runs (10 atoms, 5 bands): from 6 s (280 irreducible k-points) to 30 s (1,963 irreducible k-points) on 4 vCPUs (AMD EPYC), summing to 51 s.", "Together these used 51 vCPU-minutes."]}}